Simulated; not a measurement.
{"formula": "ZrCuSiP", "space_group": "P4/nmm", "property": "plasma frequency and Fermi velocity", "method": {"name": "r²SCAN", "program": "The DFT code and BoltzTraP2 26.3.1", "known_error": "In our tests on 28 metals, its plasma frequencies missed the measured ones by 13% in the median and were mostly too high, most of all in the magnets Fe and FeSn, at 1.7 and 2.6 times the measured."}, "notes": ["BoltzTraP2 interpolated the bands from 2646 irreducible k-points. The sums over the Fermi surface are at 300 K, without spin–orbit coupling. The plasma frequency is Drude's, unscreened. All electrons are taken to have one mean free path λ, which isn't calculated. Correlations that make electrons heavier are left out."], "structure": {"origin_choice": 2, "cell": {"a": 3.578, "c": 9.511}, "sites": [["Zr", "2c", 0.25, 0.25, 0.2714], ["Cu", "2a", 0.75, 0.25, 0], ["Si", "2b", 0.75, 0.25, 0.5], ["P", "2c", 0.25, 0.25, 0.831]], "relaxed_in": "r²SCAN", "starting_structure": "a calculated one from the Materials Project"}, "values": {"plasma_frequency_eV": 3.32, "rms_fermi_velocity_1e5_m_per_s": 6.87, "resistivity_times_mean_free_path_1e-16_ohm_m2": 31.8, "lowest_plasma_frequency_eV": 2.21, "highest_plasma_frequency_eV": 3.75, "resistivity_times_mean_free_path_along_best_axis_1e-16_ohm_m2": 26.1, "resistivity_times_mean_free_path_along_worst_axis_1e-16_ohm_m2": 56.7}, "ground_state": {"method": "r²SCAN", "program": "dft", "energy_above_hull_meV_per_atom": 18, "magnetic_order": "none"}, "notes_on_the_results": {"notes": ["The plasma frequency is 3.75 eV in the ab plane and 2.21 along c, with a root mean square of 3.32.", "The resistivity times λ is 26.1 × 10⁻¹⁶ Ω m² in the ab plane and 56.7 along c, with a harmonic mean of 31.8."]}, "run_times": {"this_property": ["r²SCAN single point with band energies, 2 runs (8 atoms, 384 k-points): 8 s (bands at 72 k-points) and 10 s (bands at 165 k-points) on 4 vCPUs (AMD EPYC).", "r²SCAN single point with band energies, 8 runs (8 atoms, 384 k-points): from 5 s (bands at 320 k-points) to 20 s (bands at 1,323 k-points) on 16 vCPUs (AMD EPYC), summing to 89 s.", "BoltzTraP2, band interpolation and Boltzmann transport, 5 runs (8 atoms, 4 bands): from 4 s (72 irreducible k-points) to 56 s (2,646 irreducible k-points) on 4 vCPUs (AMD EPYC), summing to 78 s.", "Together these used 30 vCPU-minutes."]}}